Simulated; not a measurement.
{"formula": "La2ZnPdO6", "space_group": "P2_1/c", "property": "point defect", "of": {"defect": "F on O's site", "site": ["O", "4e", 0.3409, 0.213, 0.0456]}, "method": {"name": "r²SCAN supercell at one k-point, searched from several starting structures in PBEsol, corrected for its size, and set against HSE06's band edges", "program": "VASP 6.6.1, with our DFT code for the band edges and the permittivity, our DFT code for the search for higher spins, and pydefect 0.10.1 for the correction"}, "notes": ["The remaining notes are on the crystal's structure and ground state.", "The gap of an oxide of Zn, Cd, In or tetravalent Sn in r²SCAN is often half the real one."], "caution": "Some of these results are doubtful; see the notes after them.", "structure": {"cell": {"a": 5.583, "b": 5.652, "c": 9.673, "beta": 125.22}, "sites": [["La", "4e", 0.2594, 0.0451, 0.7496], ["Zn", "2a", 0, 0, 0], ["Pd", "2d", 0.5, 0, 0.5], ["O", "4e", 0.169, 0.0186, 0.253], ["O", "4e", 0.2573, 0.7064, 0.0448], ["O", "4e", 0.3409, 0.213, 0.0456]], "relaxed_in": "r²SCAN", "starting_structure": "a calculated one from the Alexandria database"}, "values": {"host_band_gap_eV": 2.94, "stable_charges": [1, 0, -1], "transition_levels": [{"charges": "+1/0", "above_valence_band_eV": 2.14, "below_conduction_band_eV": 0.8}, {"charges": "0/-1", "above_valence_band_eV": 2.84, "below_conduction_band_eV": 0.1}], "formation_energy_with_fermi_level_at_valence_band_top_eV": {"+1": -0.54, "0": 1.6, "-1": 4.44}, "formation_energy_with_fermi_level_in_mid_gap_eV": 0.93, "growth_for_these_energies": {"chemical_potentials_from_elements_at_0_K_eV": {"F": -3.74, "O": -0.95}, "in_equilibrium_with": ["solid ZnO from the Materials Project", "solid La₂Pd₂O₅ from the Materials Project", "solid La₂O₃ from the Materials Project", "solid LaOF from the Materials Project"]}, "unpaired_electrons": {"+1": 0, "0": 1, "-1": null}, "capture_of_a_carrier": {"charge_before": 0, "captures": "hole", "zero_phonon_line_eV": 2.14, "relaxation_energy_eV": 0.7, "mean_phonon_energy_meV": 47, "huang_rhys_factor": 14.8, "classical_barrier_to_nonradiative_capture_eV": 0.74, "emission_peak_if_radiative_eV": 1.44, "emission_width_at_300_K_eV": 0.5}}, "ground_state": {"method": "r²SCAN", "program": "our DFT code", "energy_above_hull_meV_per_atom": 0, "magnetic_order": "none"}, "notes_on_the_results": {"notes": ["Charges from +1 to −1 were calculated, in a supercell of 80 atoms whose images lie 11.2 Å apart. There, at one mean-value k-point, away from Γ, VASP relaxed 13 defect structures with PBEsol, and then, with r²SCAN, the best at each charge that the defect held. A relaxation stops, often at its first step in the second functional, once it is predicted to gain under 4 meV more in the first or 8 meV in the second, and that gain is counted. One that runs out of steps may have up to 50 meV left. The size correction (after Kumagai and Oba) uses a static permittivity of 22 to 23 by axis. Of three sites it is on the one that is lowest at a charge of +1, by 0.03 and 0.04 eV in PBEsol. Its other charges were started only there, and on another site its levels may differ.", "Aligned by the mean electrostatic potential, HSE06's valence-band top lies 0.97 eV below r²SCAN's, and its conduction-band bottom 0.30 eV above r²SCAN's, whose gap is 1.67 eV with the supercell's settings. Unless it is said below, a deep level stays put while those edges move, so its depth changes by that edge's shift.", "At a charge of +1, it has 1 Pd at 2.09 Å, 1 Zn at 2.21 Å and 3 La at 2.54 to 2.86 Å, where O had 1 Pd at 2.02 Å, 1 Zn at 2.07 Å and 3 La at 2.44 to 2.79 Å. At a charge of 0, with one unpaired electron and 60% of the atoms' spin on one Pd, it has 1 Zn at 2.07 Å, 1 Pd at 2.28 Å and 3 La at 2.47 to 2.86 Å, where O had 1 Pd at 2.02 Å, 1 Zn at 2.07 Å and 3 La at 2.44 to 2.79 Å. At a charge of −1, it has 1 Zn at 2.00 Å, 1 Pd at 2.38 Å and 3 La at 2.41 to 2.85 Å, where O had 1 Pd at 2.02 Å, 1 Zn at 2.07 Å and 3 La at 2.44 to 2.79 Å, and lies 0.3 Å off the site.", "By these energies the crystal can't form from O₂ at 1000 K and 1 bar (−1.10 eV for O), so the growth that needs the least of that gas is taken, whether or not it is the best.", "Where a closed shell's last filled and first empty orbitals lay close in energy and were at least partly localised, our DFT code relaxed it in r²SCAN both without spin and as a triplet. For the charge of −1, where they lay 0.26 eV apart, the triplet puts an electron into the conduction band, and so isn't counted as a state of the defect; its total energy is 0.02 eV higher than the closed shell's. With the true, wider gap the defect might hold such a triplet, so the spin at −1 is unsure in r²SCAN. No state with opposed spins and no net moment was sought.", "At a charge of 0 the defect can capture a hole from the valence-band top, which frees 2.14 eV. The atoms then move, by 2.3 amu^½ Å in mass-weighted distance, and give 0.70 eV to phonons, so the emission peaks at 1.44 eV. Of that relaxation, 0.15 eV is the correction for the cell's size, mostly for the ions' polarisation beyond it. The motion and its forces are only those within the cell. By the forces that set off that motion, the phonons' mean energy is 47 meV, and so the Huang–Rhys factor is 15. That makes the band 0.43 eV wide at half its height in the cold, and 0.50 eV at 300 K. The two states' parabolas cross 0.74 eV up, which is the classical barrier to capture without light. Any error in HSE06's gap passes into these energies. Stiff modes rule the phonons' mean energy, so the Huang–Rhys factor is a lower bound. The hole is taken from its band's edge, though by this method it first traps itself in this crystal, by perhaps 0.15 eV, which would lower the zero-phonon line by as much. In our tests in GaN, this method's emission peaks were 0.15 to 0.9 eV too low.", "With the Fermi level less than 0.54 eV above the valence-band top its energy is below zero, so it would form until it had pushed the Fermi level back.", "The level (0/−1) lies inside r²SCAN's own conduction band, and would leave the gap if it moved with that edge to HSE06's. The level (0/−1) lies so near the conduction-band bottom that the charge −1 may not be stable. By this method, the last electron at a charge of −1 is bound hardly more deeply, if at all, than one that traps itself in the perfect crystal, which gains perhaps 0.21 eV with its self-interaction avoided. So it may belong or pass to the host, and that charge may not be stable. Only the nearest neighbours are listed, so longer bonds may be left out. In such a compound of Pd, HSE06's gap may be too wide as well as too narrow, and the levels' depths err with it. The edges' error also passes into the formation energies of charged states, and of those with a shallow or localised carrier."], "on_the_method": {"known_error": "Twenty donors' levels were 0.15 eV from measured ones on average, but the seven deeper than 0.1 eV were 0.4 off and the worst 1.4; formation energies were 0.5 eV off for Schottky and Frenkel pairs, nearly all in halides, and a like calculation of neutral oxygen vacancies was 0.8 eV off."}}, "run_times": {"this_property": ["Our DFT code, r²SCAN single point (20 atoms, 36 k-points): 16 s on 4 vCPUs (Intel Xeon).", "Our DFT code, HSE06 single point (20 atoms, 32 k-points): 1.9 min on 16 vCPUs (Intel Xeon).", "Our DFT code, r²SCAN single point with band energies (20 atoms, 72 k-points, bands at 4 k-points): 24 s on 4 vCPUs (Intel Xeon).", "Our DFT code, r²SCAN DFPT Γ-point phonons, permittivity and Born charges with their ground state (20 atoms, 75 k-points, further k-points of its own for the field's response): 82 s on 16 vCPUs (Intel Xeon).", "pydefect, finite-size charge corrections, 15 runs: 1 to 2 s each on 4 vCPUs (AMD EPYC), summing to 23 s.", "Our DFT code, r²SCAN relaxation of a supercell's atoms, to compare its spins, 2 runs (80 atoms, 1 k-point): 3.8 min (2 steps) and 16 min (spin-polarised, 5 steps) on 4 vCPUs (Intel Xeon).", "Its runs, timed or not, include those on the perfect crystal, and any on an element, but not those behind its hull of competing phases."]}}